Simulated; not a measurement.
{"formula": "K3P6N11", "space_group": "P4_132", "property": "point defect", "of": {"defect": "O on N's site", "site": ["N", "12d", 0.125, 0.1976, 0.4476]}, "method": {"name": "DD-RSH-CAM supercell at one k-point, with the atoms held where r²SCAN left them after a search in PBEsol, and corrected for its size", "program": "VASP 6.6.1, with our DFT code for the band gap and the permittivities, and pydefect 0.10.1 for the correction", "known_error": "Seventeen donors' levels were 0.19 eV from measured ones on average, but the six deeper than 0.1 eV were 0.4 off and the worst 1.7."}, "notes": ["Charges from +1 to −1 were calculated, in a supercell of 80 atoms whose images lie 10.4 Å apart. There, at one mean-value k-point, away from Γ, VASP relaxed 13 defect structures with PBEsol, and then, with r²SCAN, the best at each charge that the defect held. A relaxation stops, often at its first step in the second functional, once it is predicted to gain under 4 meV more in the first or 8 meV in the second, and that gain is counted. One that runs out of steps may have up to 50 meV left. The size correction (after Kumagai and Oba) uses a static permittivity of 8.5. Of three sites it is on the one that is lowest at a charge of +1, by 0.11 and 0.98 eV in PBEsol. Its other charges were started only there, and on another site its levels may differ.", "Only the nearest neighbours are listed, so longer bonds may be left out.", "The remaining notes are on the crystal's structure and ground state.", "The gap in r²SCAN is typically 20 to 30% too narrow, by our tests."], "caution": "Some of these results are doubtful; see the notes after them.", "structure": {"cell": {"a": 10.409}, "sites": [["K", "4a", 0.375, 0.375, 0.375], ["K", "8c", 0.7506, 0.7506, 0.7506], ["P", "24e", 0.0334, 0.8221, 0.5516], ["N", "8c", 0.2037, 0.2037, 0.2037], ["N", "12d", 0.125, 0.1976, 0.4476], ["N", "24e", 0.0139, 0.3556, 0.2791]], "relaxed_in": "r²SCAN", "starting_structure": "a calculated one from the Materials Project"}, "values": {"host_band_gap_eV": 6.95, "stable_charges": [1, -1], "transition_levels": [{"charges": "+1/-1", "above_valence_band_eV": 4.89, "below_conduction_band_eV": 2.06}]}, "ground_state": {"method": "r²SCAN", "program": "our DFT code", "energy_above_hull_meV_per_atom": 0, "magnetic_order": "none"}, "notes_on_the_results": {"notes": ["VASP then ran DD-RSH-CAM on three of the defect's structures and on the perfect cell, with the atoms held. Those are the states that were stable in r²SCAN or might become so, and the hybrid hasn't tested any other charge. The valence-band top is the perfect cell's highest level, moved by r²SCAN's step from its k-point to the true top, and the gap of 6.9 eV is DD-RSH-CAM's by our DFT code. DD-RSH-CAM's share of exact exchange falls from 100% at short range to 31% at long range, which is the inverse of the crystal's electronic permittivity, and is half way between at 0.4 Å.", "As the Fermi level rises through the gap, the defect's charge goes from +1 to −1. (+1/−1) lies 4.89 eV above the valence-band top and 2.06 eV below the conduction-band bottom. It takes more than one electron at once (negative U), and there the charge 0 lies 0.64 eV higher.", "Counting from the valence-band top, the study from r²SCAN's energies, in HSE06's gap of 5.4 eV, has (+1/−1) at 3.59 eV. That puts (+1/−1) 1.81 eV below HSE06's conduction-band bottom.", "At a charge of +1, it has 2 P at 1.65 Å, where N had 2 P at 1.63 Å. At a charge of −1, it has 1 P at 1.56 Å, where N had 2 P at 1.63 Å (of which 1 P is now 2.71 Å away), and lies 1.0 Å off the site.", "At a charge of −1, DD-RSH-CAM leaves a force of 1.4 eV/Å, net of any in the perfect cell, on an atom, so that state might gain up to some tenths of an eV by relaxing."]}, "run_times": {"this_property": ["Our DFT code, r²SCAN DFPT permittivity and Born charges with their ground state (80 atoms, 3×3×3 k-mesh, further k-points of its own for the field's response): 56 s on 16 vCPUs (AMD EPYC).", "Our DFT code, RPA@r²SCAN dielectric matrix at one q-point with its ground state (80 atoms, 1 k-point, 4,705 empty bands, 100 eV screening cutoff): 27 min on 16 vCPUs (Intel Xeon).", "Our DFT code, DD-RSH-CAM single point (80 atoms, 4 k-points): 2.5 min on 32 vCPUs (AMD EPYC).", "Our DFT code, r²SCAN single point (80 atoms, 3×3×3 k-mesh): 14 s on 16 vCPUs (Intel Xeon).", "Our DFT code, HSE06 single point (80 atoms, 4 k-points): 1.7 min on 32 vCPUs (Intel Xeon).", "Our DFT code, r²SCAN single point with band energies (80 atoms, 3×3×3 k-mesh, bands at 4 k-points): 13 s on 16 vCPUs (AMD EPYC).", "Our DFT code, r²SCAN DFPT Γ-point phonons, permittivity and Born charges with their ground state (80 atoms, 3×3×3 k-mesh, further k-points of its own for the field's response): 4.7 min on 16 vCPUs (AMD EPYC).", "pydefect, finite-size charge corrections, 14 runs: 2 to 3 s each on 4 vCPUs, summing to 29 s.", "Its runs, timed or not, include those on the perfect crystal, and the semilocal search for the defect's structures."]}}